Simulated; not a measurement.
{"material": "CrB on 3C-SiC(110)", "family": "contacts to silicon carbide", "design": {"semiconductor": "3C-SiC", "face": "(110)", "contact": "CrB"}, "name": "CrB on 3C-SiC(110)", "semiconductor": "3C-SiC", "semiconductor_face": "(110)", "contact": "CrB", "contact_structure": "relaxed from COD 9008948", "contact_space_group": "Cmcm", "spin": "none, so any magnetic order is left out", "terminating_element": null, "segregated_element": null, "method": "Periodic cells of alternating semiconductor and contact, each with two interfaces and its own orientation of the contact, which takes the strain. The learned potential PET-MAD chose each cell's endings and arrangement. Our DFT code then relaxed all but the semiconductor's middle in r²SCAN (PAW, 480 eV). A barrier joins r²SCAN's Fermi level to the bulk's HSE06 band edges through the electrostatic potential in that middle, with spin–orbit coupling in the valence edge. It and the interface energy are means of the cell's two interfaces. The interface energy is against the bulk semiconductor and the strained contact, whose strain energy is the learned potential's, at the chemical potentials given, which are in the middle of any range that is left free, and against the pure element for any added atoms. That with no reservoir has each cell at the potentials that favour it least, of those that the two crystals allow. A relaxation has settled once its forces are under 0.12 eV/Å and the next step promises under 0.03 eV, or once they are under 0.35 eV/Å and two steps have gained under 0.03 eV.", "check_against_measurements": {"summary": "This method failed its comparison with measurements on such contacts. Against 8 published barriers of cleanly laid or reacted contacts on bare 6H-SiC, it was 0.39 eV off (root mean square), and 0.18 eV too high on average. Seven more, on oxygen-covered 3C-SiC, were 0.71 eV too low. Over all 15, the difference between two contacts was 0.51 eV off, which is worse than the 0.41 eV of predicting none, and had the right sign in only 12 of 23 pairs that differ by 0.2 eV or more. Most compounds, and interface energies, are unchecked. The calculated gaps are 0.11 to 0.14 eV under the measured ones in Hara's thesis (Kyoto University). So these values are this method's, and aren't known to be a real contact's.", "properties": {}}, "notes": ["every interface is clean and at 0 K; the search lets the outer 3 to 4 Å of each crystal mix, which for a reactive metal can take up most or all of the contact, as that may be only 11 Å thick", "the search is short and can miss the lowest arrangement, and the barriers have no image lowering or band bending", "the k-mesh is shifted to leave out the zone's centre, so states at a band's very edge aren't sampled; a negative barrier means that the Fermi level lies in the band, and its size is rough", "VASP supplied the band edges' small steps from the k-mesh to the true extrema, and the spin–orbit shift"], "electron_barrier_eV": 0.69, "hole_barrier_eV": 1.54, "hse06_band_gap_eV": 2.22, "interface_energy_J_per_m2": 2.78, "interface_energy_with_no_reservoir_J_per_m2": 2.78, "values_are": "means over the cells", "cells_without_a_result": 0, "barrier_standard_error_eV": 0.19, "barrier_standard_error_is": "from the 0.27 eV by which such a contact's cells usually scatter", "chemical_potentials_against_the_elements_eV": {"Si": -0.36, "C": -0.36, "Cr": -0.54, "B": -0.54}, "cells": [{"contact_face": "(010)", "contact_strains_percent": [6.0, 0.1], "area_angstrom2": 53.6, "formula": "C48B48Cr48Si48", "electron_barrier_eV": 0.64, "hole_barrier_eV": 1.58, "interface_energy_J_per_m2": 2.77, "k_mesh": [4, 4, 1], "largest_force_eV_per_angstrom": 0.083, "relaxation_settled": true, "thickest_mixed_layer_angstrom": 0.0, "contact_atoms": 96, "contact_atoms_over_3.6_angstrom_from_the_semiconductors": 64, "structure_from_the_learned_potential": {"lattice_angstrom": [[6.157, 0.0, 0.0], [0.0, 8.707, 0.0], [3.08, 2.166, 34.21]], "species": ["Cr", "Cr", "Cr", "Cr", "Cr", "Cr", "B", "B", "B", "B", "B", "B", "B", "B", "B", "B", "B", "B", "Cr", "Cr", "Cr", "Cr", "Cr", "Cr", "C", "C", "Si", "Si", "Si", "Si", "C", "C", "Si", "Si", "C", "C", "Si", "Si", "C", "C", "Si", "C", "Si", "C", "Si", "C", "Si", "C", "Si", "C", "Si", "C", "Si", "C", "Si", "C", "Si", "C", "Si", "C", "Si", "C", "Si", "C", "Si", "C", "Si", "C", "Si", "C", "Si", "C", "Si", "C", "Si", "C", "Si", "C", "Si", "C", "Si", "C", "Si", "C", "Si", "C", "Si", "C", "Si", "C", "Si", "C", "Si", "C", "Si", "C", "Si", "C", "Si", "C", "Si", "C", "Si", "C", "C", "C", "Si", "Si", "C", "C", "Si", "Si", "C", "C", "Si", "Si", "Si", "Si", "C", "C", "Cr", "Cr", "Cr", "Cr", "Cr", "Cr", "B", "B", "B", "B", "B", "B", "B", "B", "B", "B", "B", "B", "Cr", "Cr", "Cr", "Cr", "Cr", "Cr", "Cr", "Cr", "Cr", "Cr", "Cr", "Cr", "B", "B", "B", "B", "B", "B", "B", "B", "B", "B", "B", "B", "Cr", "Cr", "Cr", "Cr", "Cr", "Cr", "Cr", "Cr", "Cr", "Cr", "Cr", "Cr", "B", "B", "B", "B", "B", "B", "B", "B", "B", "B", "B", "B", "Cr", "Cr", "Cr", "Cr", "Cr", "Cr"], "cartesian_positions_angstrom": [[0.0, 3.388, -12.475], [3.079, 3.388, -12.475], [-0.0, 0.458, -12.467], [3.078, 0.458, -12.467], [0.0, 6.277, -12.42], [3.079, 6.277, -12.42], [4.616, 1.914, -11.884], [1.538, 1.914, -11.884], [4.615, 7.713, -11.84], [1.537, 7.713, -11.84], [1.538, 4.836, -11.808], [4.617, 4.836, -11.808], [1.538, 3.363, -10.923], [4.617, 3.363, -10.923], [4.617, 0.482, -10.831], [1.538, 0.482, -10.831], [1.538, 6.246, -10.741], [4.616, 6.246, -10.741], [3.078, 7.751, -10.296], [-0.001, 7.751, -10.296], [3.077, 1.999, -10.285], [-0.001, 1.999, -10.285], [0.001, 4.692, -10.204], [3.08, 4.692, -10.204], [0.001, 3.322, -8.524], [3.08, 3.322, -8.524], [4.616, 6.527, -8.479], [1.538, 6.527, -8.479], [1.54, 2.245, -8.393], [4.619, 2.245, -8.393], [-0.001, 7.579, -8.374], [3.078, 7.579, -8.374], [-0.0, 4.347, -6.967], [3.078, 4.347, -6.967], [4.618, 5.408, -6.937], [1.539, 5.408, -6.937], [3.079, 0.002, -6.929], [0.0, 0.002, -6.93], [1.539, 1.09, -6.917], [4.618, 1.089, -6.917], [4.618, 6.526, -5.396], [3.079, 3.268, -5.399], [4.618, 2.183, -5.38], [3.079, 7.62, -5.381], [1.54, 6.527, -5.396], [6.157, 3.268, -5.399], [1.539, 2.184, -5.38], [6.157, 7.621, -5.381], [0.0, 0.0, -3.848], [4.618, 5.442, -3.848], [0.0, 4.354, -3.848], [4.618, 1.088, -3.848], [3.079, 0.0, -3.848], [1.539, 5.442, -3.848], [3.079, 4.354, -3.848], [1.539, 1.088, -3.848], [1.539, 2.177, -2.309], [0.0, 7.619, -2.309], [1.539, 6.531, -2.309], [0.0, 3.265, -2.309], [4.618, 2.177, -2.309], [3.079, 7.619, -2.309], [4.618, 6.531, -2.309], [3.079, 3.265, -2.309], [3.079, 4.354, -0.77], [1.539, 1.088, -0.77], [3.079, 0.0, -0.77], [1.539, 5.442, -0.77], [6.157, 4.354, -0.77], [4.618, 1.088, -0.77], [6.157, 0.0, -0.77], [4.618, 5.442, -0.77], [4.618, 6.531, 0.77], [3.079, 3.265, 0.77], [4.618, 2.177, 0.77], [3.079, 7.619, 0.77], [1.539, 6.531, 0.77], [0.0, 3.265, 0.77], [1.539, 2.177, 0.77], [0.0, 7.619, 0.77], [0.0, 0.0, 2.309], [4.618, 5.442, 2.309], [0.0, 4.354, 2.309], [4.618, 1.088, 2.309], [3.079, 0.0, 2.309], [1.539, 5.442, 2.309], [3.079, 4.354, 2.309], [1.539, 1.088, 2.309], [1.539, 2.177, 3.848], [0.0, 7.619, 3.848], [1.539, 6.531, 3.848], [0.0, 3.265, 3.848], [4.618, 2.177, 3.848], [3.079, 7.619, 3.848], [4.618, 6.531, 3.848], [3.079, 3.265, 3.848], [3.079, 4.35, 5.395], [1.539, 1.091, 5.399], [3.079, 0.008, 5.379], [1.539, 5.442, 5.38], [0.0, 4.349, 5.396], [4.618, 1.091, 5.4], [0.0, 0.007, 5.38], [4.618, 5.443, 5.38], [0.001, 7.618, 6.914], [3.079, 7.619, 6.913], [4.619, 6.533, 6.928], [1.54, 6.533, 6.928], [-0.0, 3.23, 6.939], [3.078, 3.231, 6.938], [4.618, 2.17, 6.968], [1.54, 2.17, 6.968], [4.617, 5.401, 8.369], [1.539, 5.401, 8.369], [3.081, 0.061, 8.391], [0.002, 0.061, 8.391], [-0.0, 4.351, 8.478], [3.078, 4.351, 8.478], [4.62, 1.138, 8.523], [1.542, 1.138, 8.523], [1.542, 2.51, 10.203], [4.621, 2.51, 10.203], [4.62, 8.524, 10.281], [1.542, 8.524, 10.281], [4.62, 5.572, 10.292], [1.541, 5.572, 10.292], [0.001, 4.063, 10.734], [3.079, 4.063, 10.734], [3.08, 7.006, 10.823], [0.002, 7.006, 10.823], [3.079, 1.18, 10.92], [0.0, 1.18, 10.92], [3.079, 2.654, 11.801], [0.0, 2.654, 11.801], [0.0, 5.529, 11.835], [3.079, 5.529, 11.835], [3.079, 8.438, 11.88], [0.001, 8.438, 11.88], [4.618, 4.093, 12.418], [1.54, 4.093, 12.418], [1.54, 6.98, 12.462], [4.619, 6.98, 12.462], [4.618, 1.202, 12.473], [1.539, 1.202, 12.473], [3.08, 2.645, 14.081], [0.002, 2.645, 14.081], [3.081, 5.541, 14.085], [0.002, 5.541, 14.085], [3.081, 8.445, 14.106], [0.002, 8.445, 14.106], [1.539, 4.093, 14.662], [4.618, 4.093, 14.662], [1.539, 6.991, 14.68], [4.618, 6.991, 14.68], [1.539, 1.189, 14.681], [4.618, 1.189, 14.681], [1.539, 2.643, 15.693], [4.618, 2.643, 15.693], [1.539, 5.54, 15.694], [4.618, 5.54, 15.694], [1.539, 8.444, 15.705], [4.618, 8.444, 15.705], [0.0, 4.091, 16.275], [3.079, 4.091, 16.275], [0.0, 6.991, 16.283], [3.079, 6.991, 16.283], [-0.0, 1.191, 16.283], [3.078, 1.191, 16.283], [1.541, 2.637, 17.925], [4.62, 2.637, 17.925], [1.541, 5.545, 17.924], [4.62, 5.545, 17.924], [1.541, 8.444, 17.932], [4.62, 8.444, 17.932], [-0.0, 4.09, 18.5], [3.078, 4.09, 18.5], [-0.0, 6.996, 18.512], [3.078, 6.996, 18.512], [-0.0, 1.185, 18.511], [3.078, 1.185, 18.511], [-0.0, 2.636, 19.524], [3.078, 2.636, 19.524], [-0.0, 5.542, 19.524], [3.078, 5.542, 19.524], [-0.0, 8.445, 19.543], [3.078, 8.445, 19.543], [4.618, 4.09, 20.102], [1.54, 4.09, 20.102], [4.618, 6.996, 20.126], [1.539, 6.996, 20.126], [4.618, 1.185, 20.123], [1.539, 1.185, 20.123]]}, "structure_relaxed_in_r2scan": {"lattice_angstrom": [[6.157, 0.0, 0.0], [0.0, 8.707, 0.0], [3.079, 2.179, 34.199]], "species": ["Cr", "Cr", "Cr", "Cr", "Cr", "Cr", "B", "B", "B", "B", "B", "B", "B", "B", "B", "B", "B", "B", "Cr", "Cr", "Cr", "Cr", "Cr", "Cr", "C", "C", "Si", "Si", "Si", "Si", "C", "C", "Si", "Si", "C", "C", "Si", "Si", "C", "C", "Si", "C", "Si", "C", "Si", "C", "Si", "C", "Si", "C", "Si", "C", "Si", "C", "Si", "C", "Si", "C", "Si", "C", "Si", "C", "Si", "C", "Si", "C", "Si", "C", "Si", "C", "Si", "C", "Si", "C", "Si", "C", "Si", "C", "Si", "C", "Si", "C", "Si", "C", "Si", "C", "Si", "C", "Si", "C", "Si", "C", "Si", "C", "Si", "C", "Si", "C", "Si", "C", "Si", "C", "Si", "C", "C", "C", "Si", "Si", "C", "C", "Si", "Si", "C", "C", "Si", "Si", "Si", "Si", "C", "C", "Cr", "Cr", "Cr", "Cr", "Cr", "Cr", "B", "B", "B", "B", "B", "B", "B", "B", "B", "B", "B", "B", "Cr", "Cr", "Cr", "Cr", "Cr", "Cr", "Cr", "Cr", "Cr", "Cr", "Cr", "Cr", "B", "B", "B", "B", "B", "B", "B", "B", "B", "B", "B", "B", "Cr", "Cr", "Cr", "Cr", "Cr", "Cr", "Cr", "Cr", "Cr", "Cr", "Cr", "Cr", "B", "B", "B", "B", "B", "B", "B", "B", "B", "B", "B", "B", "Cr", "Cr", "Cr", "Cr", "Cr", "Cr"], "cartesian_positions_angstrom": [[-0.001, 3.378, -12.467], [3.078, 3.378, -12.467], [-0.001, 0.445, -12.451], [3.078, 0.445, -12.451], [-0.001, 6.268, -12.435], [3.077, 6.268, -12.435], [4.617, 1.892, -11.87], [1.539, 1.892, -11.87], [4.617, 7.706, -11.795], [1.539, 7.706, -11.795], [1.539, 4.834, -11.795], [4.617, 4.834, -11.795], [1.538, 3.354, -10.919], [4.617, 3.354, -10.919], [4.617, 0.478, -10.812], [1.539, 0.478, -10.812], [1.539, 6.238, -10.737], [4.617, 6.238, -10.737], [3.078, 7.739, -10.291], [-0.001, 7.739, -10.291], [3.078, 1.997, -10.28], [-0.001, 1.997, -10.28], [-0.001, 4.678, -10.235], [3.078, 4.678, -10.235], [-0.0, 3.32, -8.552], [3.078, 3.32, -8.552], [4.617, 6.542, -8.463], [1.538, 6.542, -8.463], [1.539, 2.255, -8.38], [4.617, 2.255, -8.38], [-0.001, 7.583, -8.348], [3.078, 7.583, -8.348], [-0.0, 4.339, -6.961], [3.078, 4.339, -6.961], [4.617, 5.399, -6.943], [1.539, 5.4, -6.943], [3.078, 0.018, -6.924], [-0.0, 0.018, -6.924], [1.539, 1.105, -6.918], [4.617, 1.105, -6.918], [4.618, 6.528, -5.398], [3.078, 3.267, -5.397], [4.618, 2.186, -5.374], [3.079, 7.623, -5.387], [1.539, 6.529, -5.397], [6.157, 3.267, -5.397], [1.539, 2.186, -5.374], [6.157, 7.623, -5.387], [0.0, 0.0, -3.848], [4.618, 5.442, -3.848], [0.0, 4.354, -3.848], [4.618, 1.088, -3.848], [3.079, 0.0, -3.848], [1.539, 5.442, -3.848], [3.079, 4.354, -3.848], [1.539, 1.088, -3.848], [1.539, 2.177, -2.309], [0.0, 7.619, -2.309], [1.539, 6.531, -2.309], [0.0, 3.265, -2.309], [4.618, 2.177, -2.309], [3.079, 7.619, -2.309], [4.618, 6.531, -2.309], [3.079, 3.265, -2.309], [3.079, 4.354, -0.77], [1.539, 1.088, -0.77], [3.079, 0.0, -0.77], [1.539, 5.442, -0.77], [6.157, 4.354, -0.77], [4.618, 1.088, -0.77], [6.157, 0.0, -0.77], [4.618, 5.442, -0.77], [4.618, 6.531, 0.77], [3.079, 3.265, 0.77], [4.618, 2.177, 0.77], [3.079, 7.619, 0.77], [1.539, 6.531, 0.77], [0.0, 3.265, 0.77], [1.539, 2.177, 0.77], [0.0, 7.619, 0.77], [0.0, 0.0, 2.309], [4.618, 5.442, 2.309], [0.0, 4.354, 2.309], [4.618, 1.088, 2.309], [3.079, 0.0, 2.309], [1.539, 5.442, 2.309], [3.079, 4.354, 2.309], [1.539, 1.088, 2.309], [1.539, 2.177, 3.848], [0.0, 7.619, 3.848], [1.539, 6.531, 3.848], [0.0, 3.265, 3.848], [4.618, 2.177, 3.848], [3.079, 7.619, 3.848], [4.618, 6.531, 3.848], [3.079, 3.265, 3.848], [3.079, 4.352, 5.397], [1.54, 1.091, 5.397], [3.079, 0.009, 5.374], [1.539, 5.446, 5.387], [-0.0, 4.351, 5.398], [4.618, 1.09, 5.397], [0.0, 0.01, 5.374], [4.618, 5.446, 5.387], [0.0, 7.636, 6.918], [3.079, 7.635, 6.918], [4.618, 6.549, 6.923], [1.539, 6.548, 6.923], [0.0, 3.223, 6.944], [3.079, 3.223, 6.943], [4.618, 2.162, 6.961], [1.54, 2.162, 6.961], [4.618, 5.406, 8.347], [1.539, 5.406, 8.347], [3.079, 0.079, 8.38], [0.001, 0.078, 8.38], [-0.0, 4.366, 8.463], [3.078, 4.366, 8.463], [4.618, 1.143, 8.552], [1.54, 1.143, 8.552], [1.54, 2.499, 10.235], [4.618, 2.499, 10.235], [4.618, 8.526, 10.28], [1.54, 8.526, 10.28], [4.618, 5.561, 10.291], [1.54, 5.561, 10.291], [0.0, 4.059, 10.736], [3.079, 4.059, 10.736], [3.079, 7.008, 10.812], [0.0, 7.008, 10.812], [3.079, 1.175, 10.919], [0.0, 1.175, 10.919], [3.079, 2.656, 11.795], [0.0, 2.656, 11.795], [0.0, 5.527, 11.795], [3.079, 5.527, 11.795], [3.079, 8.421, 11.87], [0.0, 8.421, 11.87], [4.618, 4.09, 12.434], [1.539, 4.09, 12.434], [1.54, 6.974, 12.451], [4.618, 6.974, 12.451], [4.618, 1.2, 12.467], [1.54, 1.2, 12.467], [3.078, 2.638, 14.061], [-0.0, 2.638, 14.061], [3.078, 5.533, 14.053], [-0.0, 5.533, 14.053], [3.078, 8.441, 14.087], [-0.0, 8.441, 14.087], [1.54, 4.085, 14.668], [4.618, 4.085, 14.668], [1.54, 6.992, 14.679], [4.618, 6.992, 14.679], [1.54, 1.186, 14.685], [4.618, 1.186, 14.685], [1.54, 2.638, 15.693], [4.618, 2.638, 15.693], [1.54, 5.536, 15.685], [4.618, 5.536, 15.685], [1.54, 8.442, 15.706], [4.618, 8.442, 15.706], [0.0, 4.085, 16.264], [3.079, 4.085, 16.264], [0.0, 6.987, 16.274], [3.079, 6.987, 16.274], [0.0, 1.19, 16.282], [3.079, 1.19, 16.282], [1.539, 2.634, 17.926], [4.618, 2.634, 17.926], [1.539, 5.544, 17.918], [4.618, 5.544, 17.918], [1.539, 8.439, 17.936], [4.618, 8.439, 17.936], [0.0, 4.089, 18.495], [3.079, 4.089, 18.495], [0.0, 6.992, 18.508], [3.079, 6.992, 18.508], [0.0, 1.184, 18.515], [3.079, 1.184, 18.515], [0.0, 2.64, 19.522], [3.079, 2.64, 19.522], [0.0, 5.54, 19.515], [3.079, 5.54, 19.515], [0.0, 8.44, 19.532], [3.079, 8.44, 19.532], [4.618, 4.088, 20.112], [1.539, 4.088, 20.112], [4.618, 6.993, 20.138], [1.539, 6.993, 20.138], [4.618, 1.182, 20.146], [1.539, 1.182, 20.146]]}}, {"contact_face": "(010)", "contact_strains_percent": [6.1, -0.1], "area_angstrom2": 53.6, "formula": "C48B48Cr48Si48", "electron_barrier_eV": 0.73, "hole_barrier_eV": 1.49, "interface_energy_J_per_m2": 2.79, "k_mesh": [4, 4, 1], "largest_force_eV_per_angstrom": 0.085, "relaxation_settled": true, "thickest_mixed_layer_angstrom": 0.0, "contact_atoms": 96, "contact_atoms_over_3.6_angstrom_from_the_semiconductors": 68, "structure_from_the_learned_potential": {"lattice_angstrom": [[6.157, 0.0, 0.0], [0.0, 8.707, 0.0], [3.081, -3.634, 34.251]], "species": ["Cr", "Cr", "Cr", "Cr", "Cr", "Cr", "B", "B", "B", "B", "B", "B", "B", "B", "B", "B", "B", "B", "Cr", "Cr", "Cr", "Cr", "Cr", "Cr", "C", "C", "Si", "Si", "Si", "Si", "C", "C", "Si", "Si", "C", "C", "Si", "Si", "C", "C", "Si", "C", "Si", "C", "Si", "C", "Si", "C", "Si", "C", "Si", "C", "Si", "C", "Si", "C", "Si", "C", "Si", "C", "Si", "C", "Si", "C", "Si", "C", "Si", "C", "Si", "C", "Si", "C", "Si", "C", "Si", "C", "Si", "C", "Si", "C", "Si", "C", "Si", "C", "Si", "C", "Si", "C", "Si", "C", "Si", "C", "Si", "C", "Si", "C", "Si", "C", "Si", "C", "Si", "C", "Si", "C", "Si", "C", "C", "Si", "C", "C", "Si", "Si", "C", "C", "Si", "Si", "Si", "Si", "C", "C", "Cr", "Cr", "Cr", "Cr", "Cr", "Cr", "B", "B", "B", "B", "B", "B", "B", "B", "B", "B", "B", "B", "Cr", "Cr", "Cr", "Cr", "Cr", "Cr", "Cr", "Cr", "Cr", "Cr", "Cr", "Cr", "B", "B", "B", "B", "B", "B", "B", "B", "B", "B", "B", "B", "Cr", "Cr", "Cr", "Cr", "Cr", "Cr", "Cr", "Cr", "Cr", "Cr", "Cr", "Cr", "B", "B", "B", "B", "B", "B", "B", "B", "B", "B", "B", "B", "Cr", "Cr", "Cr", "Cr", "Cr", "Cr"], "cartesian_positions_angstrom": [[1.539, 1.926, -12.499], [4.618, 1.926, -12.499], [1.538, 7.723, -12.463], [4.617, 7.723, -12.463], [1.54, 4.856, -12.45], [4.618, 4.856, -12.45], [3.078, 3.394, -11.874], [-0.0, 3.394, -11.874], [3.077, 0.488, -11.858], [-0.001, 0.488, -11.858], [3.078, 6.27, -11.803], [-0.001, 6.27, -11.803], [1.539, 3.384, -10.931], [4.617, 3.384, -10.931], [4.616, 0.503, -10.845], [1.538, 0.503, -10.845], [1.538, 6.247, -10.755], [4.616, 6.247, -10.755], [3.078, 7.764, -10.288], [-0.0, 7.764, -10.288], [-0.001, 2.004, -10.277], [3.078, 2.004, -10.277], [0.002, 4.719, -10.202], [3.08, 4.719, -10.202], [0.001, 3.319, -8.531], [3.08, 3.319, -8.531], [1.537, 6.52, -8.487], [4.616, 6.52, -8.487], [1.541, 2.246, -8.389], [4.619, 2.246, -8.389], [3.077, 7.579, -8.371], [-0.002, 7.579, -8.371], [-0.0, 4.348, -6.971], [3.078, 4.348, -6.971], [1.539, 5.408, -6.937], [4.617, 5.407, -6.938], [3.078, 0.002, -6.927], [0.0, 0.002, -6.927], [1.539, 1.091, -6.916], [4.618, 1.09, -6.916], [4.618, 6.525, -5.397], [3.079, 3.269, -5.4], [4.618, 2.185, -5.38], [3.079, 7.62, -5.38], [1.54, 6.526, -5.396], [6.157, 3.269, -5.4], [1.539, 2.185, -5.38], [6.157, 7.62, -5.38], [0.0, 0.0, -3.848], [4.618, 5.442, -3.848], [0.0, 4.354, -3.848], [4.618, 1.088, -3.848], [3.079, 0.0, -3.848], [1.539, 5.442, -3.848], [3.079, 4.354, -3.848], [1.539, 1.088, -3.848], [1.539, 2.177, -2.309], [0.0, 7.619, -2.309], [1.539, 6.531, -2.309], [0.0, 3.265, -2.309], [4.618, 2.177, -2.309], [3.079, 7.619, -2.309], [4.618, 6.531, -2.309], [3.079, 3.265, -2.309], [3.079, 4.354, -0.77], [1.539, 1.088, -0.77], [3.079, 0.0, -0.77], [1.539, 5.442, -0.77], [6.157, 4.354, -0.77], [4.618, 1.088, -0.77], [6.157, 0.0, -0.77], [4.618, 5.442, -0.77], [4.618, 6.531, 0.77], [3.079, 3.265, 0.77], [4.618, 2.177, 0.77], [3.079, 7.619, 0.77], [1.539, 6.531, 0.77], [0.0, 3.265, 0.77], [1.539, 2.177, 0.77], [0.0, 7.619, 0.77], [0.0, 0.0, 2.309], [4.618, 5.442, 2.309], [0.0, 4.354, 2.309], [4.618, 1.088, 2.309], [3.079, 0.0, 2.309], [1.539, 5.442, 2.309], [3.079, 4.354, 2.309], [1.539, 1.088, 2.309], [1.539, 2.177, 3.848], [0.0, 7.619, 3.848], [1.539, 6.531, 3.848], [0.0, 3.265, 3.848], [4.618, 2.177, 3.848], [3.079, 7.619, 3.848], [4.618, 6.531, 3.848], [3.079, 3.265, 3.848], [3.079, 4.349, 5.397], [1.539, 1.092, 5.4], [3.078, 0.009, 5.379], [1.539, 5.442, 5.379], [0.0, 4.348, 5.397], [4.618, 1.092, 5.4], [0.0, 0.008, 5.379], [4.618, 5.442, 5.379], [4.619, 6.533, 6.925], [3.079, 7.62, 6.913], [0.0, 7.62, 6.913], [1.54, 6.533, 6.925], [3.078, 3.23, 6.939], [-0.0, 3.229, 6.939], [1.539, 2.17, 6.972], [4.618, 2.17, 6.972], [4.617, 5.4, 8.365], [1.539, 5.4, 8.365], [0.002, 0.063, 8.388], [3.081, 0.063, 8.388], [3.078, 4.345, 8.486], [0.0, 4.345, 8.486], [1.542, 1.136, 8.53], [4.62, 1.136, 8.53], [1.542, 2.532, 10.202], [4.62, 2.532, 10.202], [4.62, 8.525, 10.275], [1.541, 8.524, 10.275], [4.619, 5.58, 10.284], [1.54, 5.58, 10.284], [0.001, 4.061, 10.748], [3.08, 4.061, 10.748], [0.002, 7.024, 10.84], [3.081, 7.024, 10.84], [3.08, 1.197, 10.93], [0.001, 1.197, 10.93], [1.54, 4.087, 11.799], [4.619, 4.087, 11.799], [4.619, 7.01, 11.854], [1.541, 7.01, 11.854], [1.54, 1.208, 11.873], [4.619, 1.209, 11.873], [3.08, 2.673, 12.446], [0.002, 2.673, 12.446], [3.08, 5.54, 12.457], [0.002, 5.54, 12.457], [3.081, 8.448, 12.497], [0.002, 8.448, 12.497], [1.542, 4.101, 14.068], [1.542, 1.2, 14.092], [1.542, 7.003, 14.087], [4.62, 4.101, 14.068], [4.62, 1.2, 14.092], [4.62, 7.003, 14.087], [0.002, 2.653, 14.685], [0.002, 8.456, 14.704], [0.002, 5.548, 14.691], [3.08, 2.653, 14.685], [3.08, 8.456, 14.704], [3.08, 5.548, 14.691], [1.541, 2.655, 15.701], [1.541, 8.455, 15.708], [1.541, 5.548, 15.699], [4.619, 2.655, 15.7], [4.619, 8.455, 15.708], [4.619, 5.548, 15.699], [0.002, 1.204, 16.318], [0.002, 7.001, 16.315], [0.002, 4.101, 16.312], [3.081, 1.204, 16.318], [3.081, 7.001, 16.315], [3.081, 4.101, 16.312], [1.542, 2.651, 17.935], [1.542, 8.461, 17.933], [1.542, 5.549, 17.931], [4.621, 2.651, 17.935], [4.621, 8.461, 17.933], [4.621, 5.549, 17.931], [0.002, 1.205, 18.548], [0.002, 7.004, 18.539], [0.002, 4.098, 18.546], [3.081, 1.205, 18.548], [3.081, 7.004, 18.538], [3.081, 4.098, 18.546], [1.541, 1.204, 19.562], [1.541, 7.005, 19.543], [1.541, 4.099, 19.554], [4.62, 1.204, 19.562], [4.62, 7.005, 19.543], [4.62, 4.099, 19.554], [0.003, 8.458, 20.158], [0.003, 5.553, 20.162], [0.003, 2.652, 20.18], [3.081, 8.458, 20.158], [3.081, 5.553, 20.162], [3.081, 2.652, 20.18]]}, "structure_relaxed_in_r2scan": {"lattice_angstrom": [[6.157, 0.0, 0.0], [0.0, 8.707, 0.0], [3.081, -3.65, 34.245]], "species": ["Cr", "Cr", "Cr", "Cr", "Cr", "Cr", "B", "B", "B", "B", "B", "B", "B", "B", "B", "B", "B", "B", "Cr", "Cr", "Cr", "Cr", "Cr", "Cr", "C", "C", "Si", "Si", "Si", "Si", "C", "C", "Si", "Si", "C", "C", "Si", "Si", "C", "C", "Si", "C", "Si", "C", "Si", "C", "Si", "C", "Si", "C", "Si", "C", "Si", "C", "Si", "C", "Si", "C", "Si", "C", "Si", "C", "Si", "C", "Si", "C", "Si", "C", "Si", "C", "Si", "C", "Si", "C", "Si", "C", "Si", "C", "Si", "C", "Si", "C", "Si", "C", "Si", "C", "Si", "C", "Si", "C", "Si", "C", "Si", "C", "Si", "C", "Si", "C", "Si", "C", "Si", "C", "Si", "C", "Si", "C", "C", "Si", "C", "C", "Si", "Si", "C", "C", "Si", "Si", "Si", "Si", "C", "C", "Cr", "Cr", "Cr", "Cr", "Cr", "Cr", "B", "B", "B", "B", "B", "B", "B", "B", "B", "B", "B", "B", "Cr", "Cr", "Cr", "Cr", "Cr", "Cr", "Cr", "Cr", "Cr", "Cr", "Cr", "Cr", "B", "B", "B", "B", "B", "B", "B", "B", "B", "B", "B", "B", "Cr", "Cr", "Cr", "Cr", "Cr", "Cr", "Cr", "Cr", "Cr", "Cr", "Cr", "Cr", "B", "B", "B", "B", "B", "B", "B", "B", "B", "B", "B", "B", "Cr", "Cr", "Cr", "Cr", "Cr", "Cr"], "cartesian_positions_angstrom": [[1.538, 1.935, -12.498], [4.617, 1.935, -12.498], [1.538, 7.739, -12.465], [4.617, 7.739, -12.465], [1.538, 4.877, -12.474], [4.617, 4.877, -12.474], [3.078, 3.412, -11.861], [-0.001, 3.412, -11.861], [3.077, 0.502, -11.819], [-0.001, 0.502, -11.819], [3.078, 6.288, -11.773], [-0.001, 6.288, -11.773], [1.538, 3.414, -10.937], [4.617, 3.414, -10.937], [4.617, 0.506, -10.845], [1.538, 0.506, -10.845], [1.538, 6.269, -10.773], [4.617, 6.269, -10.773], [3.078, 7.777, -10.285], [-0.001, 7.777, -10.285], [-0.001, 2.044, -10.278], [3.078, 2.044, -10.278], [-0.001, 4.727, -10.222], [3.078, 4.727, -10.222], [-0.001, 3.327, -8.551], [3.078, 3.327, -8.551], [1.538, 6.519, -8.466], [4.617, 6.519, -8.466], [1.539, 2.256, -8.384], [4.617, 2.256, -8.384], [3.078, 7.559, -8.354], [-0.001, 7.559, -8.354], [-0.001, 4.341, -6.956], [3.078, 4.341, -6.956], [1.539, 5.398, -6.929], [4.617, 5.399, -6.929], [3.078, 0.004, -6.93], [-0.001, 0.004, -6.93], [1.539, 1.095, -6.929], [4.617, 1.096, -6.929], [4.618, 6.527, -5.395], [3.078, 3.261, -5.398], [4.618, 2.181, -5.377], [3.078, 7.622, -5.387], [1.539, 6.526, -5.395], [6.157, 3.261, -5.397], [1.539, 2.18, -5.378], [6.158, 7.622, -5.387], [0.0, 0.0, -3.848], [4.618, 5.442, -3.848], [0.0, 4.354, -3.848], [4.618, 1.088, -3.848], [3.079, 0.0, -3.848], [1.539, 5.442, -3.848], [3.079, 4.354, -3.848], [1.539, 1.088, -3.848], [1.539, 2.177, -2.309], [0.0, 7.619, -2.309], [1.539, 6.531, -2.309], [0.0, 3.265, -2.309], [4.618, 2.177, -2.309], [3.079, 7.619, -2.309], [4.618, 6.531, -2.309], [3.079, 3.265, -2.309], [3.079, 4.354, -0.77], [1.539, 1.088, -0.77], [3.079, 0.0, -0.77], [1.539, 5.442, -0.77], [6.157, 4.354, -0.77], [4.618, 1.088, -0.77], [6.157, 0.0, -0.77], [4.618, 5.442, -0.77], [4.618, 6.531, 0.77], [3.079, 3.265, 0.77], [4.618, 2.177, 0.77], [3.079, 7.619, 0.77], [1.539, 6.531, 0.77], [0.0, 3.265, 0.77], [1.539, 2.177, 0.77], [0.0, 7.619, 0.77], [0.0, 0.0, 2.309], [4.618, 5.442, 2.309], [0.0, 4.354, 2.309], [4.618, 1.088, 2.309], [3.079, 0.0, 2.309], [1.539, 5.442, 2.309], [3.079, 4.354, 2.309], [1.539, 1.088, 2.309], [1.539, 2.177, 3.848], [0.0, 7.619, 3.848], [1.539, 6.531, 3.848], [0.0, 3.265, 3.848], [4.618, 2.177, 3.848], [3.079, 7.619, 3.848], [4.618, 6.531, 3.848], [3.079, 3.265, 3.848], [3.079, 4.349, 5.396], [1.54, 1.085, 5.398], [3.079, 0.004, 5.377], [1.54, 5.444, 5.386], [0.0, 4.349, 5.396], [4.618, 1.085, 5.398], [0.0, 0.004, 5.377], [4.618, 5.444, 5.386], [4.619, 6.534, 6.928], [3.079, 7.625, 6.927], [0.001, 7.625, 6.927], [1.54, 6.534, 6.928], [3.079, 3.22, 6.931], [0.001, 3.22, 6.931], [1.54, 2.162, 6.958], [4.619, 2.163, 6.958], [4.619, 5.382, 8.352], [1.54, 5.382, 8.352], [0.001, 0.075, 8.383], [3.08, 0.075, 8.383], [3.08, 4.342, 8.466], [0.001, 4.342, 8.466], [1.54, 1.144, 8.552], [4.619, 1.144, 8.552], [1.54, 2.537, 10.224], [4.619, 2.537, 10.224], [4.619, 8.561, 10.277], [1.541, 8.561, 10.277], [4.619, 5.584, 10.285], [1.54, 5.584, 10.285], [0.001, 4.077, 10.772], [3.08, 4.077, 10.772], [0.001, 7.022, 10.844], [3.08, 7.022, 10.844], [3.08, 1.222, 10.937], [0.001, 1.222, 10.937], [1.541, 4.095, 11.775], [4.619, 4.095, 11.775], [4.619, 7.017, 11.817], [1.541, 7.017, 11.817], [1.541, 1.221, 11.861], [4.619, 1.22, 11.861], [3.08, 2.684, 12.475], [0.001, 2.684, 12.475], [3.08, 5.547, 12.464], [0.002, 5.547, 12.464], [3.08, 8.449, 12.498], [0.001, 8.449, 12.498], [1.541, 4.107, 14.056], [1.541, 1.21, 14.079], [1.541, 7.011, 14.067], [4.619, 4.107, 14.056], [4.619, 1.21, 14.079], [4.619, 7.011, 14.067], [0.002, 2.659, 14.704], [0.002, 8.462, 14.71], [0.002, 5.556, 14.698], [3.08, 2.659, 14.704], [3.08, 8.462, 14.71], [3.08, 5.556, 14.698], [1.541, 2.661, 15.696], [1.541, 8.457, 15.698], [1.541, 5.557, 15.69], [4.62, 2.661, 15.696], [4.62, 8.457, 15.698], [4.62, 5.557, 15.69], [0.002, 1.204, 16.32], [0.002, 7.006, 16.318], [0.002, 4.109, 16.315], [3.08, 1.204, 16.32], [3.08, 7.006, 16.318], [3.08, 4.109, 16.315], [1.541, 2.654, 17.933], [1.541, 8.464, 17.927], [1.541, 5.554, 17.925], [4.62, 2.654, 17.933], [4.62, 8.464, 17.927], [4.62, 5.554, 17.925], [0.002, 1.209, 18.553], [0.002, 7.005, 18.547], [0.002, 4.104, 18.554], [3.08, 1.209, 18.553], [3.08, 7.005, 18.547], [3.08, 4.104, 18.554], [1.541, 1.205, 19.545], [1.541, 7.008, 19.535], [1.541, 4.105, 19.546], [4.62, 1.205, 19.545], [4.62, 7.008, 19.535], [4.62, 4.105, 19.546], [0.002, 8.463, 20.167], [0.002, 5.557, 20.176], [0.002, 2.654, 20.191], [3.08, 8.463, 20.167], [3.08, 5.557, 20.176], [3.08, 2.654, 20.191]]}}], "run_times": ["structure search with the learned potential PET-MAD, 5 runs (88 to 194 atoms): 633 to 1,487 s each on 16 vCPUs (AMD EPYC, Intel Xeon).", "r²SCAN relaxation in our DFT code, 2 runs (192 atoms): 123 to 139 s each on 16 vCPUs (AMD EPYC, Intel Xeon).", "r²SCAN single point in our DFT code (192 atoms): 634 s on 16 vCPUs (AMD EPYC).", "r²SCAN single point in our DFT code (192 atoms): 160 s on 16 vCPUs (Intel Xeon)."]}